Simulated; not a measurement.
{"formula": "Ba2InGa4Ge3", "space_group": "P-4m2", "property": "optical response and colour of a metal", "method": {"name": "r²SCAN", "program": "dft", "known_error": "In our tests on 21 metals, its reflectance near 633 nm missed the measured one by 4 percentage points in the median, but by 19 to 28 in copper, TiN and AuAl₂, and in an earlier test by 38 in VN."}, "notes": ["The spectrum is that of independent particles, without local fields or spin–orbit coupling. The free electrons' damping isn't calculated, but taken as 0.1 eV. The transitions between bands are smeared by 0.1 eV, and their lifetimes, which would smooth peaks and dips, are left out.", "A reflectance is a flat surface's at normal incidence, and the colour is that of its mirror reflection in daylight. They and ε are means over polarisations. The film is free-standing and has that mean ε, and the sunlight is AM1.5G. The sphere is far smaller than the wavelength, and a value for a range is a mean over photon energy. The dip is the lowest clear local minimum from 390 to 750 nm, and its place is only rough.", "The lowest plasmon is taken as the first energy at which ε₁ rises through zero with an ε₂ under 2, or under 5 if that zero is sharp. The strongest peak of energy loss can lie far higher. Over 8 eV ε₁ often grazes zero, so the plasmon can be many eV wide, and another zero could have counted. Its energy hasn't been tested against measurement."], "values": {"unscreened_plasma_energy_of_free_electrons_eV": 4.55, "least_unscreened_plasma_energy_over_polarisations_eV": 0.95, "polarisation_of_plasmon_and_onset": "across c", "lowest_plasmon_eV": 12.01, "interband_onset_eV": null, "reflectance_percent": {"450 nm": 61, "550 nm": 58, "633 nm": 56, "650 nm": 57}, "permittivity_at_633_nm": {"ε1": 3.7, "ε2": 23}, "dip_in_reflectance": {"wavelength_nm": 620, "reflectance_percent": 56}, "interband_ε2": {"0.5 eV": 60, "0.75 eV": 43, "1 eV": 30, "1.25 eV": 25, "1.5 eV": 22, "2 eV": 23, "3 eV": 18, "5 eV": 5.9}, "colour_CIELAB": {"L*": 81, "a*": -1, "b*": -2, "C*": 3}, "sunlight_absorbed_by_an_opaque_piece_percent": 38, "daylight_through_a_10_nm_film_percent": 17, "width_of_hyperbolic_range_eV": 0.0, "absorption_of_a_small_sphere_in_water_um2_per_um3": {"400 to 700 nm": 11, "700 to 1350 nm": 4.2}, "mean_interband_ε2_from_800_to_2500_nm": 34}, "structure": {"cell": {"a": 4.837, "c": 10.205}, "sites": [["Ba", "2g", 0, 0.5, 0.2553], ["In", "1a", 0, 0, 0], ["Ga", "1c", 0.5, 0.5, 0.5], ["Ga", "1d", 0, 0, 0.5], ["Ga", "2g", 0, 0.5, 0.8691], ["Ge", "1b", 0.5, 0.5, 0], ["Ge", "2g", 0, 0.5, 0.616]], "relaxed_in": "r²SCAN", "starting_structure": "a calculated one from the Alexandria database"}, "ground_state": {"method": "r²SCAN", "program": "dft", "energy_above_hull_meV_per_atom": 83, "magnetic_order": "none"}, "notes_on_the_results": {"notes": ["The free electrons' plasma energy is 4.55 eV (5.5 across c and 0.9 along c). The plasmon is given for light polarised across c, where the crystal conducts best. With the transitions between bands, the lowest plasmon lies at 12.01 eV, where that polarisation's ε₁ rises through zero and ε₂, with the free electrons' part, is 0.40.", "For light polarised across c, the ε₂ of the transitions between bands is already over 1 at 0.3 eV, the lowest energy that is looked at, so no onset is given. A clear window, in which it stays under 1 just above the plasmon, is looked for only where the plasmon lies under 5 eV.", "At 633 nm, by axis, ε is −3.7 + 22i across c and 18 + 24i along c. Depending on the polarisation, it reflects 59% across c and 52% along c, a contrast of 6 points by the unrounded values.", "The absorption of a small sphere of it in water has no strong, clear peak between 0.5 and 5 eV, but rises to 79 μm² per μm³ by 5 eV. The sphere's plasmon needs ε₁ near −3.5 and a small ε₂.", "From 0.3 eV, the lowest energy that is looked at, to 2.67 eV, ε₁ is negative for one polarisation and positive for another. But to count as hyperbolic it has to be larger in size than ε₂ in both, and no such range is 0.05 eV wide. Within that stretch it comes nearest at 0.53 eV, where ε is −81 + 94i across c and 21 + 24i along c."]}, "run_times": {"this_property": ["r²SCAN single point with independent-particle optics (10 atoms, 294 k-points, 147-point k-mesh for the optics, 143 bands, k·p interpolation between the k-points): 91 s on 4 vCPUs (AMD EPYC)."]}}